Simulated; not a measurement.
{"formula": "Cu2CdSnSe2S2", "space_group": "Fmm2", "property": "point defect", "of": {"defect": "Co on Sn's site"}, "method": {"name": "HSE06 supercell at one k-point, with the atoms held where r²SCAN left them after a search in PBEsol, and corrected for its size", "program": "VASP 6.6.1, with our DFT code for the band gap and the permittivities, and pydefect 0.10.1 for the correction", "known_error": "Twelve levels of V to Ni in five semiconductors, none an oxide or halide, lay 0.2 eV too near the valence band on average and up to 0.75."}, "notes": ["Charges from +1 to −3 were calculated, in a supercell of 48 atoms whose images lie 10.6 Å apart. There, at one mean-value k-point, away from Γ, VASP relaxed 25 defect structures with PBEsol, and then, with r²SCAN, the best at each charge that the defect held. A relaxation stops, often at its first step in the second functional, once it is predicted to gain under 4 meV more in the first or 8 meV in the second, and that gain is counted. One that runs out of steps may have up to 50 meV left. The size correction (after Kumagai and Oba) uses a static permittivity of 12.5 to 12.8 by axis, from our DFT code's perturbation theory with r²SCAN. That functional gives this crystal a direct gap of only 0.19 eV, so the permittivity is a rough one, from a coarse k-mesh that avoids the points of high symmetry.", "Where Co has a partly filled d or f shell, its levels are less sure, since its structures and spins come from semilocal functionals, and a hybrid too can misplace such a shell.", "Only the nearest neighbours are listed, so longer bonds may be left out.", "The remaining notes are on the crystal's structure and ground state.", "r²SCAN puts Cu's and Ag's filled d levels too high, so such a compound's gap is typically 0.6 to 1.1 eV too narrow, and can close."], "caution": "Some of these results are doubtful; see the notes after them.", "values": {"host_band_gap_eV": 0.86}, "structure": {"cell": {"a": 8.08, "b": 8.071, "c": 11.194}, "sites": [["Cu", "8b", 0.25, 0.25, 0], ["Cd", "4a", 0, 0, 0.2282], ["Sn", "4a", 0, 0, 0.7345], ["Se", "8d", 0.2464, 0, 0.8776], ["S", "8c", 0, 0.2393, 0.5976]], "relaxed_in": "r²SCAN", "starting_structure": "a calculated one from the Open Quantum Materials Database"}, "ground_state": {"method": "r²SCAN", "program": "our DFT code", "energy_above_hull_meV_per_atom": 20, "magnetic_order": "none"}, "notes_on_the_results": {"notes": ["VASP then ran HSE06 on five of the defect's structures and on the perfect cell, with the atoms held. Those are the states that were stable in r²SCAN or might become so, with any other spin that lay lowest in PBEsol but that neither of the two could hold, and the hybrid hasn't tested any other charge. The valence-band top is the perfect cell's highest level, moved by r²SCAN's step from its k-point to the true top, and the gap of 0.9 eV is HSE06's by our DFT code. These values leave out spin–orbit coupling, which narrows the ground state's gap by 0.02 eV.", "A carrier is widely spread in the hybrid. In so small a cell its exchange with itself and the size correction then make its level too deep, so that isn't settled. In our tests such acceptors came out 0.15 to 0.35 eV deeper than measured.", "As the Fermi level rises through the gap, the defect's charge seems to go from 0 to −2. (0/−2) isn't settled, and came out 0.44 eV above the valence-band top and 0.42 eV below the conduction-band bottom. It takes more than one electron at once, but there the charge −1 lies 0.06 eV higher, so near that a negative U isn't shown. No positive state was found to be stable in the gap.", "Counting from the valence-band top, the study from r²SCAN's energies, in the same gap, has (+1/−1) at 0.40 eV. Not all of that study's levels are settled.", "At a charge of −2, with three unpaired electrons and 91% of the atoms' spin on one Co, it has 2 S at 2.28 Å and 2 Se at 2.41 Å, where Sn had 2 S at 2.47 Å and 2 Se at 2.56 Å. At a charge of 0, with one unpaired electron and 63% of the atoms' spin on one Co, it has 2 S at 2.26 Å and 2 Se at 2.38 Å, where Sn had 2 S at 2.47 Å and 2 Se at 2.56 Å.", "In HSE06 some of the charge is in a band at a charge of −3, so that state is left out.", "At a charge of −2, HSE06 leaves a force of 0.7 eV/Å, net of any in the perfect cell, on an atom, so that state might gain up to some tenths of an eV by relaxing. At a charge of 0 a carrier has a wide orbital, which in so small a cell gains up to 0.12 eV too much by exchange with itself, so it may be bound that much less."]}, "run_times": {"this_property": ["Our DFT code, r²SCAN single point (8 atoms, 4×4×4 k-mesh): 8 s on 4 vCPUs (AMD EPYC).", "Our DFT code, HSE06 single point with band energies, 2 runs (8 atoms, 75 k-points): 71 s (bands at 2 k-points) and 96 s (bands at 4 k-points) on 16 vCPUs (AMD EPYC).", "Our DFT code, HSE06 single point (8 atoms, 75 k-points): 55 s on 16 vCPUs (AMD EPYC).", "Our DFT code, r²SCAN single point with band energies (8 atoms, 5×5×5 k-mesh, bands at 4 k-points): 13 s on 4 vCPUs (AMD EPYC).", "Our DFT code, r²SCAN DFPT permittivity and Born charges with their ground state (8 atoms, 4×4×4 k-mesh): 3.3 min on 16 vCPUs (AMD EPYC).", "Our DFT code, r²SCAN DFPT Γ-point phonons with their ground state (8 atoms, 4×4×4 k-mesh): 11 min on 16 vCPUs (AMD EPYC).", "pydefect, finite-size charge corrections, 32 runs: 2 to 4 s each on 4 vCPUs, summing to 88 s.", "Its runs, timed or not, include those on the perfect crystal, and the semilocal search for the defect's structures."]}}